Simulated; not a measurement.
{"formula": "MnNb4O12", "space_group": "P1", "property": "orbital make-up of the electronic states", "method": {"name": "r²SCAN+U (U = 1.7 eV on Mn), with Löwdin's projections of the states", "program": "our DFT code", "known_error": "In our tests on eleven compounds of Cr to Ni, VASP's U, which acts on other orbitals than our DFT code's, gave the d states 1 to 9 points more of the valence edge, in one made the lowest empty state another band's, and moved the d states' centre up by up to 0.4 eV and the anion's p down by up to 0.6 in the five where those were compared, while another choice of orbitals often changes a share by 10 to 60% of itself."}, "notes": ["Our DFT code projects the states on free atoms' orbitals, made orthogonal by Löwdin's method, and our own script averages over energy, so counts and shares are approximate.", "A shell's centre is the mean energy of the middle 80% of its filled states, over all its element's atoms, and its marks are the means around their 10% and 90% points. Its count includes its share of the bonds, so a formally empty shell has one too.", "What a shell has below the lowest energy that is counted, as in the 2s bands of N, O and F, is left out, so its count can be short.", "Energies are from the valence-band top, and states are counted down to −12 eV. A shell may have gaps between its marks, so its centre is a mean and needn't be a level. Weight in a distant band can pull a mark far out, and the centre too.", "The U lowers the filled states of the shell that it acts on and raises the empty ones, so these figures depend on its size.", "The shares of the highest filled and the lowest empty state are means over any states that are degenerate with them. Those within 0.3 eV can differ, since a flatter band nearby can outweigh that state.", "The rest of the states lies in shells that aren't named, such as most elements' outer s, or in no orbital, as between the atoms. Most metals' empty p shells aren't projected on, so their neighbours' counts and shares take in part of that weight.", "The remaining notes are on the crystal's structure and ground state.", "In our tests on oxides, the gap in r²SCAN with a U missed measured ones by 0.5 eV on average, and was about as often too wide as too narrow.", "r²SCAN+U can choose the wrong magnetic order, or give one to a crystal that really has none."], "structure": {"cell": {"a": 5.067, "b": 5.544, "c": 7.592, "alpha": 83.86, "beta": 88.9, "gamma": 89.72}, "sites": [["Mn", "1a", 0.0003, -0.001, 0.0002], ["Nb", "1a", 0.0119, 0.6032, 0.7944], ["Nb", "1a", 0.4707, 0.1175, 0.2945], ["Nb", "1a", 0.5098, 0.1384, 0.7801], ["Nb", "1a", 0.9732, 0.6076, 0.3171], ["O", "1a", 0.1029, 0.6827, 0.0587], ["O", "1a", 0.1865, 0.9547, 0.7784], ["O", "1a", 0.1899, 0.3416, 0.3588], ["O", "1a", 0.2998, 0.8417, 0.3687], ["O", "1a", 0.3232, 0.138, 0.055], ["O", "1a", 0.3353, 0.4616, 0.7553], ["O", "1a", 0.6047, 0.1281, 0.5534], ["O", "1a", 0.6851, 0.4496, 0.2565], ["O", "1a", 0.7236, 0.8578, 0.8804], ["O", "1a", 0.8155, 0.9711, 0.2159], ["O", "1a", 0.8363, 0.3024, 0.8892], ["O", "1a", 0.8769, 0.6437, 0.5706]], "relaxed_in": "r²SCAN+U (U = 1.7 eV on Mn)", "starting_structure": "a calculated one from the Materials Project"}, "values": {"filled_shells": {"Mn 3d": {"electrons_per_atom": 4.8, "centre_eV": -3.91, "lower_mark_eV": -5.9, "upper_mark_eV": -1.2}, "Nb 4d": {"electrons_per_atom": 2.5, "centre_eV": -3.65, "lower_mark_eV": -5.3, "upper_mark_eV": -1.5}, "O 2p": {"electrons_per_atom": 4.8, "centre_eV": -2.47, "lower_mark_eV": -4.9, "upper_mark_eV": -0.6}}, "shares_within_0.3_eV_of_the_valence_band_top_percent": {"O 2p": 94, "Mn 3d": 3, "Nb 4d": 2, "the rest": 2}, "shares_within_0.3_eV_of_the_conduction_band_bottom_percent": {"Mn 3d": 42, "O 2p": 33, "Nb 4d": 19, "the rest": 5}, "shares_of_the_highest_filled_state_percent": {"O 2p": 96, "Nb 4d": 2, "Mn 3d": 1, "the rest": 1}, "shares_of_the_lowest_empty_state_percent": {"Mn 3d": 39, "O 2p": 28, "Nb 4d": 28, "the rest": 5}}, "ground_state": {"method": "r²SCAN+U", "program": "our DFT code", "energy_above_hull_meV_per_atom": 53, "magnetic_order": "antiferromagnetic"}, "run_times": {"this_property": ["Our DFT code, r²SCAN+U single point with density of states (34 atoms, 4×4×4 k-mesh, 8×8×8 k-mesh for the density of states, spin-polarised): 6.2 min on 16 vCPUs (AMD EPYC)."]}}